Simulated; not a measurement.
{"formula": "CsRbOsF6", "space_group": "P312", "property": "refractive index and optical absorption", "method": {"name": "r²SCAN by independent particles, moved to HSE06's gap, without excitons, local fields, phonons or spin–orbit coupling", "program": "dft", "known_error": "We have no test on magnets, and in our tests on 54 other crystals with direct gaps over 1.2 eV, it missed the refractive index measured below the gap by 3% on average."}, "notes": ["Spin–orbit coupling, which is left out, may change the gap and this spectrum.", "The onsets share the error of HSE06's gap. In our one test on a magnet of a 4d or 5d metal HSE06's gap was about 2 eV wider than the measured one, and in 44 magnetic insulators of 3d metals it missed by 0.7 eV on average.", "The remaining notes are on the crystal's structure and ground state.", "The magnetic orders were compared without spin–orbit coupling, which is strong on Os, and can change which is lowest.", "r²SCAN can choose the wrong magnetic order, or give one to a crystal that really has none."], "caution": "Some of these results are doubtful; see the notes after them.", "structure": {"cell": {"a": 6.516, "c": 5.696}, "sites": [["Cs", "1a", 0, 0, 0], ["Rb", "1d", "1/3", "2/3", 0.5], ["Os", "1f", "2/3", "1/3", 0.5], ["F", "6l", 0.4206, 0.0889, 0.6978]], "relaxed_in": "r²SCAN", "starting_structure": "a calculated one from the Alexandria database"}, "values": {"refractive_index_at_long_wavelengths": 1.45, "electronic_permittivity": 2.09, "refractive_index_at_589_nm": 1.46, "refractive_index_at_589_nm_by_polarisation": {"across c": 1.46, "along c": 1.45}, "birefringence_at_long_wavelengths": 0.012, "birefringence_at_589_nm": 0.012, "abbe_number": null, "onset_of_direct_absorption_at_1_per_μm_eV": 6.75, "onset_above_band_gap_eV": 4.45, "onset_of_direct_absorption_at_10_per_μm_eV": 7.06, "direct_absorption_at_589_nm_per_μm": 0, "efficiency_of_an_ideal_solar_cell_0.5_μm_thick_by_direct_absorption_percent": 0.9}, "ground_state": {"method": "r²SCAN", "program": "dft", "energy_above_hull_meV_per_atom": 67, "magnetic_order": "ferromagnetic", "kind_of_order_is_decided_in_this_method": false}, "notes_on_the_results": {"notes": ["Every transition is moved up by 1.56 eV, which makes the least direct gap 2.30 eV, as in HSE06. That is also its band gap.", "The transition across r²SCAN's least direct gap, at M, is forbidden or nearly so: its Kane energy 2|p|²/m is under 0.01 eV. No transition at that point up to 3.0 eV higher has a mean Kane energy of 1 eV.", "Direct absorption that is under 1 per μm, but can still matter in a thick piece, begins at the least direct gap of 2.30 eV.", "Some polarisation reaches 1 per μm at 6.46 eV, but from 6.57 to 6.74 eV none does, and only at 6.78 eV do they all. By axis, it is first reached at 6.75 eV across c and 6.74 eV along c. In between, the strongest absorption falls back to 0.62 per μm, at 6.70 eV.", "Up to 9 eV, the mean ε₂, smoothed by 0.1 eV, has peaks of 2.4 at 7.4 eV and 0.23 at 8.3 eV.", "The mean index rises by 0.0028 from 656 to 486 nm, for an Abbe number of 165.0, which doesn't count, since the crystal absorbs at or near those wavelengths.", "Sunlight (AM1.5G) offers 9.0 mA/cm² above the band gap of 2.30 eV, of which a film 500 nm thick on a mirror, with no reflection at its front, absorbs 0.5. With only the radiative loss of a perfect absorber with that gap, a film's efficiency would be 0.9%. That is as uncertain as the absorption near the edge.", "The shift exceeds the gap that it corrects, so the strength of the absorption near the edge is uncertain. Where that absorption is strong, the index is uncertain too, even at long wavelengths. In a magnet one shift for all transitions is crude, and those within an ion's own shell, which colour many such crystals, are missing. Its magnetic order, with its orbitals, has less symmetry than the given structure, and so adds to any difference between polarisations. Domains, or warmth, would average that part out. If p, d or f levels of Os form a band edge, spin–orbit coupling mixes them, which can brighten a weak or forbidden transition, though not one that parity forbids, and can shrink the spread between polarisations.", "A weaker band lies below the main absorption, and the onset at 1 per μm may be either's.", "The remaining notes are on the crystal's structure and ground state.", "The magnetic order is undecided, since the lowest states are too close to rank with confidence.", "A distortion to a lower symmetry strains the crystal by up to 0.6% and shifts atoms by up to 0.05 Å, which is averaged out in the structure that is given.", "Without a U, the gap in r²SCAN of a compound with moments on an open d shell can be several times too narrow.", "By the formula's charges, its Os has four 5d electrons, and in an octahedron spin–orbit coupling usually leaves such an ion with no moment (J = 0). So the real crystal may well have no moments on Os, and no order of them. In our tests K₂OsBr₆ and Ba₂YIrO₆ kept their moments even with the coupling, though both are really non-magnetic (Warzanowski et al., doi:10.1103/PhysRevB.108.125120, 2023; and Hammerath et al., arXiv:1707.06027, 2017)."]}, "run_times": {"this_property": ["HSE06 single point with band energies (9 atoms, 36 k-points, bands at 4 k-points, spin-polarised): 25 s on 16 vCPUs (Intel Xeon).", "r²SCAN single point with independent-particle optics (9 atoms, 192 k-points, 48-point k-mesh for the optics, 84 bands, k·p interpolation between the k-points, spin-polarised): 18 s on 16 vCPUs (AMD EPYC).", "r²SCAN single point with independent-particle optics (9 atoms, 192 k-points, 1 k-point for the optics, 19 empty bands, spin-polarised): 31 s on 16 vCPUs (Intel Xeon).", "Together these used 20 vCPU-minutes."]}}